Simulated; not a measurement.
{"molecule": "Ru(chd)(CO)3", "what": "How tricarbonyl(1,3-cyclohexadiene)ruthenium ionises, takes up an electron and breaks into ions, in the gas", "formula": "C9H8O3Ru", "ligands": {"chd": "1,3-cyclohexadiene", "CO": "carbonyl"}, "about": "Each species is calculated as one molecule in vacuum, in its lowest form found. Molecules are chosen to fill series, and some have never been made.", "series": ["The ions of Ru(CO)3L (L neutral), in the gas", "The ions of Ru(chd)(CO)ₙ, in the gas", "Ions by the loss of L from Ru(CO)3L (L neutral), in the gas", "Ions by the loss of chd from Ru(chd)(CO)ₙ, in the gas", "Ions by the loss of CO from Ru(CO)3L (L neutral), in the gas", "Ions by the loss of CO from Ru(chd)(CO)ₙ, in the gas"], "method": {"program": "PySCF 2.15.1, with density fitting. Our own code converges most of its orbitals, by direct minimisation, moves the atoms, and does some of its sums in a faster order.", "structures": "Relaxed in ωB97X-D3(BJ) and def2-TZVP (def2-SVP on C and H past 12 atoms), with core potentials beyond Kr, and with diffuse s and p functions for an anion. Differences of its forces gave the harmonic vibrations. Hirshfeld's charges and spins rest on spherical, spin-restricted Hartree–Fock atoms in their ground configurations, with fractional fillings.", "search": "A neutral's shapes, conformers and spins were searched with the learned potential OrbMol-v2, and then with DFT. Each ion was relaxed in its likely spins, first in def2-SVP, from the neutral's structure, from forms that the potential proposed and, with up to 8 atoms, from stretched and bent ones. It's the lowest form that any start reached, even if its bonds changed. Other isomers weren't searched for, and may lie lower.", "energies": "Differences of single points on those structures, with all electrons and scalar relativity (X2C), in x2c-TZVPPall with diffuse s, p and d functions (on H, x2c-TZVPall with a diffuse s). Each electronic state is the lowest found in ωB97X-D3(BJ), and the other methods start from it. Open shells are unrestricted, and so is a singlet where that was found to lower it. The main method is ωB97M-V, whose VV10 term is added after convergence, and B2GP-PLYP is a double hybrid. Each species has the spin that is lowest in ωB97M-V, unless all three other functionals put another lower. PBE0, and r²SCAN more so, tend to spread a hole or an extra electron too widely, which makes such ions too stable. An anion counts only if it holds its electron, in ωB97M-V and at its own structure, since the energy of one that doesn't depends on the basis.", "shared_terms": "Every method's value includes the same spin–orbit shift, from two-component X2C with Boettger's screening, in a split-valence basis, with 30% exact and 70% non-collinear Slater exchange, whose spin part is scaled where a transition metal's spin would otherwise change. In tests that scaling itself lowered a state by up to 0.14 eV (2% of an ionisation energy), and which states had it isn't recorded. The shift can also miss much of a degenerate level's lowering, which matters most in small radicals of heavy metals. Adiabatic values and thresholds are for 0 K, with the same unscaled zero-point energies. Vertical ones have none. An affinity is positive where the anion lies below the neutral.", "neutrals_whose_search_was_refined_in_PBE0-D3(BJ)_in_dft": ["Ru(chd)(CO)3", "Ru(CO)3", "chd", "Ru(chd)(CO)2", "CO"]}, "checks_against_measurements": ["On 24 measured vertical ionisation energies of transition metals' compounds (d⁰ and d¹⁰ halides and oxides, metallocenes and two carbonyls), ωB97M-V is off by a mean of 0.22 eV (2.3%), which passes the limit of 5% that was set beforehand, as do its trends. It had no case like this one, so this counts as unchecked.", "On 23 measured adiabatic ionisation energies of transition metals' compounds (small oxides, carbonyls, Cp compounds and three monofluorides), ωB97M-V is off by a mean of 0.22 eV (2.9%), which passes the limit of 5% that was set beforehand, as do its trends. It had no case like this one, so this counts as unchecked.", "On 36 measured adiabatic electron affinities of transition metals' compounds (mostly oxides and carbonyls, with only two halides), ωB97M-V is off by a mean of 0.20 eV (9.8%), which passes the limit of 12% that was set beforehand, as do its trends. It had no case like this one, so this counts as unchecked.", "On 14 measured vertical detachment energies (two thirds of them of metal halides' closed-shell anions), ωB97M-V is off by a mean of 0.13 eV (2.7%), but that is too few to judge. It gave no value for 1 more. Its mean signed error is -2.0%, and its largest is 0.22 eV. Its differences between related molecules are 17% off, and 5 of the 5 that are clearly not zero have the right sign. The other methods' mean errors are PBE0-D3(BJ) 11.1% on 14, r²SCAN-D4 15.0% on 14, B2GP-PLYP-D3(BJ) 5.4% on 14, CCSD(T) 1.2% on 14.", "On 16 measured thresholds of dissociative ionisation (of halomethanes, three hydrides and three carbonyls), ωB97M-V is off by a mean of 0.25 eV (2.1%), which passes the limit of 3% that was set beforehand, as do its trends. It had no case like this one, so this counts as unchecked.", "Vertical affinities and the other thresholds have no check of their own."], "check_of_the_search": "120 of these molecules, of up to 25 atoms, were drawn at random and calculated again from other starts, with twice the search. Of 63 main-group ones, 59 kept their ionisation energies and adiabatic affinity within 0.05 eV (about 0.5% of an ionisation energy), and in 1 a value changed by over 0.2 eV or only one search found the ion. Of 57 with a transition metal, 54 kept their ionisation energies and adiabatic affinity within 0.05 eV (about 0.5% of an ionisation energy), and in none a value changed by over 0.2 eV or only one search found the ion.", "check_in_a_second_code": "Psi4 1.11 repeated ωB97M-V's single points for 56 small molecules drawn at random, from its own first guess and with no search for the electronic state. Of 99 adiabatic ionisation energies and affinities, 88 agree within 0.02 eV (about 0.2% of an ionisation energy, or 1% of an affinity), and 9 differ by over 0.1 eV. In 8 of those Psi4's total energies are the higher, as they would be if it stopped in a higher state. The median difference is 0.3 meV. ", "doubts": ["Some of these results are doubtful; see the notes after them."], "ionisation": {"vertical_ionisation_energy": {"eV": {"ωB97M-V": 8.09, "PBE0-D3(BJ)": 8.11, "r²SCAN-D4": 8.12, "B2GP-PLYP-D3(BJ)": 8.37}, "agreement": "They agree on its sign, and span 0.28 eV (3% of ωB97M-V's).", "of_which_eV": {"spin–orbit": 0.0}}, "adiabatic_ionisation_energy": {"eV": {"ωB97M-V": 7.36, "PBE0-D3(BJ)": 7.46, "r²SCAN-D4": 7.5, "B2GP-PLYP-D3(BJ)": 7.7}, "agreement": "They agree on its sign, and span 0.34 eV (5% of ωB97M-V's).", "of_which_eV": {"zero-point": -0.01, "spin–orbit": 0.0}}, "the_ion's_relaxation_from_the_neutral's_structure_in_ωB97M-V_eV": -0.72, "the_orbital_that_is_emptied_in_ωB97M-V": {"percent_on": {"C 2p": 46, "Ru 4d": 33, "C 2s": 9, "O 2p": 6}, "rms_radius_Å": 1.9, "without_that_electron_it_is_a": "doublet"}}, "attachment": {"adiabatic_electron_affinity": {"the_ion_is": "rearranged", "eV": {"ωB97M-V": 0.29, "PBE0-D3(BJ)": 0.54, "r²SCAN-D4": 0.7, "B2GP-PLYP-D3(BJ)": 0.5}, "agreement": "They agree on its sign, and span 0.41 eV (141% of ωB97M-V's).", "of_which_eV": {"zero-point": 0.12, "spin–orbit": 0.0}}, "anion's_vertical_detachment_energy": {"the_ion_is": "rearranged", "eV": {"ωB97M-V": 2.11, "PBE0-D3(BJ)": 2.2, "r²SCAN-D4": 2.23, "B2GP-PLYP-D3(BJ)": 2.31}, "agreement": "They agree on its sign, and span 0.20 eV (9% of ωB97M-V's).", "of_which_eV": {"spin–orbit": 0.0}}, "the_extra_electron's_orbital_in_the_relaxed_anion_in_ωB97M-V": {"percent_on": {"Ru 4d": 39, "C 2p": 28, "C 2s": 13, "O 2p": 9, "beyond the free atoms' filled and partly filled shells": 8}, "rms_radius_Å": 2.0, "without_that_electron_it_is_a": "singlet"}, "notes": ["At the neutral's structure, Ru(chd)(CO)3⁻ isn't bound in these calculations, so no vertical affinity is given.", "Ru(chd)(CO)3⁻ has 1 stretched or broken Ru–C bond (3.55 Å).", "A spectrum is unlikely to show the adiabatic value, since that form is so unlike the neutral, and a barrier may lie between them.", "In the search's def2-SVP, the lowest form with the neutral's bonds is a doublet 0.4 eV higher, which may not be a minimum."]}, "breaking": {"a_threshold_is": "The least energy that an electron has to bring, for two parts at rest in their lowest forms. An ion can appear later than that, since no barrier or rate of breaking is calculated, and attachment happens only at the molecule's resonances, which aren't calculated either. A negative threshold means that the step gives out energy. To break a bond into neutrals or an ion pair, an electron usually has to excite the molecule first, which can take several eV more than the energy given. Only the breaks that are listed were calculated, and another, such as one within a ligand or the loss of H2 or HX, may need less.", "breaks": [{"parts": [{"species": "Ru(CO)3", "name": "tricarbonylruthenium", "spins": {"Ru(CO)3": "singlet", "Ru(CO)3⁺": "doublet", "Ru(CO)3⁻": "doublet"}, "in_ωB97M-V_eV": {"adiabatic ionisation energy": 7.16, "adiabatic electron affinity": 1.58}}, {"species": "chd", "name": "1,3-cyclohexadiene", "spins": {"chd": "singlet", "chd⁺": "doublet"}, "in_ωB97M-V_eV": {"adiabatic ionisation energy": 7.93}, "notes": ["No form of chd⁻ was found that holds its electron and lies less than 1 eV above chd, in ωB97X-D3(BJ) and without zero-point energy."]}], "thresholds": [{"bond dissociation energy at 0 K": "Ru(chd)(CO)3 → Ru(CO)3 + chd", "eV": {"ωB97M-V": 2.78, "PBE0-D3(BJ)": 2.77, "r²SCAN-D4": 2.77, "B2GP-PLYP-D3(BJ)": 3.0}, "agreement": "They agree on its sign, and span 0.23 eV (8% of ωB97M-V's).", "of_which_eV": {"zero-point": -0.11, "spin–orbit": 0.0}}, {"dissociative ionisation": "e⁻ + Ru(chd)(CO)3 → Ru(CO)3⁺ + chd + 2 e⁻", "eV": {"ωB97M-V": 9.94, "PBE0-D3(BJ)": 10.24, "r²SCAN-D4": 10.47, "B2GP-PLYP-D3(BJ)": 10.8}, "agreement": "They agree on its sign, and span 0.86 eV (9% of ωB97M-V's).", "of_which_eV": {"zero-point": -0.1, "spin–orbit": -0.01}, "dissociation_energy_of_Ru(chd)(CO)3⁺_into_these_in_ωB97M-V_eV": 2.58}, {"dissociative ionisation": "e⁻ + Ru(chd)(CO)3 → Ru(CO)3 + chd⁺ + 2 e⁻", "eV": {"ωB97M-V": 10.71, "PBE0-D3(BJ)": 10.57, "r²SCAN-D4": 10.49, "B2GP-PLYP-D3(BJ)": 11.0}, "agreement": "They agree on its sign, and span 0.51 eV (5% of ωB97M-V's).", "of_which_eV": {"zero-point": -0.14, "spin–orbit": 0.0}, "dissociation_energy_of_Ru(chd)(CO)3⁺_into_these_in_ωB97M-V_eV": 3.35}, {"dissociative attachment": "e⁻ + Ru(chd)(CO)3 → Ru(CO)3⁻ + chd", "eV": {"ωB97M-V": 1.2, "PBE0-D3(BJ)": 0.96, "r²SCAN-D4": 0.78, "B2GP-PLYP-D3(BJ)": 1.01}, "agreement": "They agree on its sign, and span 0.42 eV (35% of ωB97M-V's).", "of_which_eV": {"zero-point": -0.15, "spin–orbit": 0.0}, "dissociation_energy_of_Ru(chd)(CO)3⁻_into_these_in_ωB97M-V_eV": 1.49}, {"ion pair": "e⁻ + Ru(chd)(CO)3 → Ru(CO)3⁻ + chd⁺ + e⁻", "eV": {"ωB97M-V": 9.13, "PBE0-D3(BJ)": 8.76, "r²SCAN-D4": 8.49, "B2GP-PLYP-D3(BJ)": 9.02}, "agreement": "They agree on its sign, and span 0.64 eV (7% of ωB97M-V's).", "of_which_eV": {"zero-point": -0.18, "spin–orbit": 0.0}}]}, {"parts": [{"species": "Ru(chd)(CO)2", "name": "dicarbonyl(1,3-cyclohexadiene)ruthenium", "spins": {"Ru(chd)(CO)2": "singlet", "Ru(chd)(CO)2⁺": "doublet", "Ru(chd)(CO)2⁻": "doublet"}, "in_ωB97M-V_eV": {"adiabatic ionisation energy": 6.7, "adiabatic electron affinity": 1.12}}, {"species": "CO", "name": "carbon monoxide", "spins": {"CO": "singlet", "CO⁺": "doublet"}, "in_ωB97M-V_eV": {"adiabatic ionisation energy": 14.21}, "notes": ["No form of CO⁻ was found that holds its electron and lies less than 1 eV above CO, in ωB97X-D3(BJ) and without zero-point energy."]}], "thresholds": [{"bond dissociation energy at 0 K": "Ru(chd)(CO)3 → Ru(chd)(CO)2 + CO", "eV": {"ωB97M-V": 1.62, "PBE0-D3(BJ)": 1.82, "r²SCAN-D4": 1.86, "B2GP-PLYP-D3(BJ)": 1.82}, "agreement": "They agree on its sign, and span 0.24 eV (15% of ωB97M-V's).", "of_which_eV": {"zero-point": -0.1, "spin–orbit": 0.0}}, {"dissociative ionisation": "e⁻ + Ru(chd)(CO)3 → Ru(chd)(CO)2⁺ + CO + 2 e⁻", "eV": {"ωB97M-V": 8.31, "PBE0-D3(BJ)": 8.68, "r²SCAN-D4": 8.84, "B2GP-PLYP-D3(BJ)": 9.04}, "agreement": "They agree on its sign, and span 0.73 eV (9% of ωB97M-V's).", "of_which_eV": {"zero-point": -0.12, "spin–orbit": -0.01}, "dissociation_energy_of_Ru(chd)(CO)3⁺_into_these_in_ωB97M-V_eV": 0.96}, {"dissociative ionisation": "e⁻ + Ru(chd)(CO)3 → Ru(chd)(CO)2 + CO⁺ + 2 e⁻", "eV": {"ωB97M-V": 15.83, "PBE0-D3(BJ)": 15.79, "r²SCAN-D4": 15.7, "B2GP-PLYP-D3(BJ)": 15.85}, "agreement": "They agree on its sign, and span 0.15 eV (1% of ωB97M-V's).", "of_which_eV": {"zero-point": -0.1, "spin–orbit": 0.0}, "dissociation_energy_of_Ru(chd)(CO)3⁺_into_these_in_ωB97M-V_eV": 8.47}, {"dissociative attachment": "e⁻ + Ru(chd)(CO)3 → Ru(chd)(CO)2⁻ + CO", "eV": {"ωB97M-V": 0.49, "PBE0-D3(BJ)": 0.59, "r²SCAN-D4": 0.52, "B2GP-PLYP-D3(BJ)": 0.61}, "agreement": "They agree on its sign, and span 0.12 eV (24% of ωB97M-V's).", "of_which_eV": {"zero-point": -0.18, "spin–orbit": 0.0}, "dissociation_energy_of_Ru(chd)(CO)3⁻_into_these_in_ωB97M-V_eV": 0.78}, {"ion pair": "e⁻ + Ru(chd)(CO)3 → Ru(chd)(CO)2⁻ + CO⁺ + e⁻", "eV": {"ωB97M-V": 14.71, "PBE0-D3(BJ)": 14.56, "r²SCAN-D4": 14.36, "B2GP-PLYP-D3(BJ)": 14.63}, "agreement": "They agree on its sign, and span 0.35 eV (2% of ωB97M-V's).", "of_which_eV": {"zero-point": -0.17, "spin–orbit": 0.0}}]}], "notes": ["In ωB97M-V the lowest dissociative ionisation here is e⁻ + Ru(chd)(CO)3 → Ru(chd)(CO)2⁺ + CO + 2 e⁻, at 8.31 eV. It's the lowest in the other methods too.", "In ωB97M-V the lowest dissociative attachment here is e⁻ + Ru(chd)(CO)3 → Ru(chd)(CO)2⁻ + CO, at 0.49 eV. It's the lowest in the other methods too."]}, "structures": [{"species": "Ru(chd)(CO)3", "spin": "singlet", "in_ωB97X-D3(BJ)": {"parts": [{"part": "Ru", "count": 1, "Hirshfeld_charge_e": 0.29}, {"part": "chd", "count": 1, "distances_Å": {"Ru–C": [2.172, 2.172, 2.178, 2.178]}, "Hirshfeld_charge_e": -0.13}, {"part": "CO", "count": 1, "distances_Å": {"Ru–C": 1.914}, "Hirshfeld_charge_e": -0.04}, {"part": "CO", "count": 2, "distances_Å": {"Ru–C": 1.928}, "Hirshfeld_charge_e": -0.05}], "angles_degrees": {"C–Ru–C": [94, 99], "C–Ru–chd": [118, 121]}, "zero_point_energy_eV": 4.149, "atoms_Å": "Ru 0.000 0.000 0.000; C -2.631 1.335 -0.841; C -1.534 2.255 -1.405; C -0.227 1.491 -1.571; C -0.255 0.170 -2.150; C -1.266 -0.677 -1.629; C -2.089 -0.070 -0.613; H -3.495 1.288 -1.527; H -3.018 1.728 0.112; H -1.838 2.677 -2.379; H -1.364 3.114 -0.738; H 0.636 2.110 -1.843; H 0.501 -0.203 -2.845; H -1.324 -1.733 -1.905; H -2.773 -0.747 -0.089; C -0.285 1.231 1.439; O -0.510 2.004 2.249; C 1.927 0.034 -0.033; O 3.068 0.086 -0.080; C -0.078 -1.646 1.001; O -0.163 -2.623 1.588"}}, {"species": "Ru(chd)(CO)3⁺", "spin": "doublet", "⟨S²⟩_in_ωB97M-V": 0.75, "starts_relaxed": {"by the learned potential": 28, "by DFT": 3}, "in_ωB97X-D3(BJ)": {"parts": [{"part": "Ru", "count": 1, "Hirshfeld_charge_e": 0.37, "Hirshfeld_spin": 0.54}, {"part": "chd", "count": 1, "distances_Å": {"Ru–C": [2.188, 2.188, 2.313, 2.314]}, "Hirshfeld_charge_e": 0.37, "Hirshfeld_spin": 0.27}, {"part": "CO", "count": 1, "distances_Å": {"Ru–C": 1.938}, "Hirshfeld_charge_e": 0.09, "Hirshfeld_spin": 0.05}, {"part": "CO", "count": 2, "distances_Å": {"Ru–C": 1.958}, "Hirshfeld_charge_e": 0.09, "Hirshfeld_spin": 0.07}], "angles_degrees": {"C–Ru–C": [93, 95], "C–Ru–chd": [107, 129]}, "zero_point_energy_eV": 4.142, "atoms_Å": "Ru 0.000 0.000 0.000; C -1.517 0.306 -2.692; C -1.885 1.576 -1.900; C -0.819 1.969 -0.898; C 0.544 1.767 -1.170; C 0.890 0.575 -1.914; C -0.172 -0.263 -2.292; H -2.293 -0.468 -2.595; H -1.454 0.524 -3.772; H -2.008 2.437 -2.578; H -2.853 1.465 -1.390; H -1.080 2.763 -0.192; H 1.322 2.395 -0.725; H 1.935 0.280 -2.044; H 0.083 -1.248 -2.695; C -1.831 -0.620 0.143; O -2.903 -0.974 0.211; C 0.739 -1.775 0.371; O 1.145 -2.814 0.552; C 0.045 0.606 1.861; O 0.034 0.978 2.929"}}, {"species": "Ru(chd)(CO)3⁻", "spin": "doublet", "⟨S²⟩_in_ωB97M-V": 0.76, "starts_relaxed": {"by the learned potential": 24, "by DFT": 3}, "in_ωB97X-D3(BJ)": {"parts": [{"part": "Ru", "count": 1, "Hirshfeld_charge_e": 0.22, "Hirshfeld_spin": 0.54}, {"part": "chd", "count": 1, "distances_Å": {"Ru–C": [2.146, 2.162, 3.016, 3.553]}, "Hirshfeld_charge_e": -0.52, "Hirshfeld_spin": 0.13}, {"part": "CO", "count": 1, "distances_Å": {"Ru–C": 1.917}, "Hirshfeld_charge_e": -0.24, "Hirshfeld_spin": 0.11}, {"part": "CO", "count": 1, "distances_Å": {"Ru–C": 1.864}, "Hirshfeld_charge_e": -0.23, "Hirshfeld_spin": 0.08}, {"part": "CO", "count": 1, "distances_Å": {"Ru–C": 1.905}, "Hirshfeld_charge_e": -0.24, "Hirshfeld_spin": 0.14}], "angles_degrees": {"C–Ru–C": [98, 99, 106], "C–Ru–chd": [107, 120, 123]}, "zero_point_energy_eV": 4.032, "atoms_Å": "Ru 0.000 0.000 0.000; C -2.841 -1.300 -0.651; C -2.066 -2.336 -1.476; C -1.269 -3.266 -0.593; C -0.794 -2.848 0.598; C -1.048 -1.503 1.147; C -1.994 -0.658 0.441; H -3.257 -0.527 -1.319; H -3.705 -1.812 -0.177; H -1.373 -1.802 -2.155; H -2.760 -2.906 -2.120; H -1.008 -4.262 -0.971; H -0.165 -3.524 1.191; H -0.933 -1.401 2.232; H -2.561 0.051 1.057; C 1.857 -0.472 0.067; O 2.985 -0.735 0.134; C 0.056 1.422 1.205; O 0.114 2.342 1.913; C -0.246 0.986 -1.611; O -0.424 1.623 -2.566"}}], "notes_on_the_results": {"doubts": ["ωB97M-V lies 0.36 eV outside the other functionals' range for e⁻ + Ru(chd)(CO)3 → Ru(chd)(CO)2⁺ + CO + 2 e⁻, so the main value is unsure. In smaller compounds of transition metals where it did so, CCSD(T) usually lay towards the others."]}, "run_times": ["ωB97X-D3(BJ) relaxations of a neutral species, with its vibrations, and its single points in four functionals and with spin–orbit coupling, and its ions at that structure, its Hartree–Fock orbitals and its dipole in small fields, in PySCF, 2 runs (19 to 21 atoms): 1,511 to 2,054 s each on 16 vCPUs (AMD EPYC).", "search over the ions' shapes, conformers and spins, with the learned potential OrbMol-v2, 4 runs (7 to 21 atoms): 23 to 140 s each on 4 vCPUs (AMD EPYC).", "ωB97X-D3(BJ) relaxations of a cation, with its vibrations, and its single points in four functionals and with spin–orbit coupling, in PySCF, 2 runs (19 to 21 atoms): 2,242 to 2,727 s each on 16 vCPUs (AMD EPYC).", "ωB97X-D3(BJ) relaxations of an anion, with its vibrations, and its single points in four functionals and with spin–orbit coupling, in PySCF, 2 runs (19 to 21 atoms): 2,531 to 2,804 s each on 16 vCPUs (AMD EPYC).", "ωB97X-D3(BJ) relaxations of a neutral species, with its vibrations, and its single points in four functionals and with spin–orbit coupling, and its ions at that structure, its Hartree–Fock orbitals and its dipole in small fields, in PySCF (7 atoms): 839 s on 8 vCPUs (AMD EPYC).", "ωB97X-D3(BJ) relaxations of a cation, with its vibrations, and its single points in four functionals and with spin–orbit coupling, in PySCF (7 atoms): 746 s on 8 vCPUs (AMD EPYC).", "ωB97X-D3(BJ) relaxations of an anion, with its vibrations, and its single points in four functionals and with spin–orbit coupling, in PySCF (7 atoms): 928 s on 8 vCPUs (Intel Xeon).", "ωB97X-D3(BJ) relaxations of a neutral species, with its vibrations, and its single points in four functionals and with spin–orbit coupling, and its ions at that structure, its Hartree–Fock orbitals and its dipole in small fields, in PySCF, 2 runs (2 to 14 atoms): 21 to 356 s each on 4 vCPUs (AMD EPYC).", "ωB97X-D3(BJ) relaxations of a cation, with its vibrations, and its single points in four functionals and with spin–orbit coupling, in PySCF, 2 runs (2 to 14 atoms): 26 to 268 s each on 4 vCPUs (AMD EPYC).", "ωB97X-D3(BJ) relaxations of an anion, in PySCF, 2 runs (2 to 14 atoms): 14 to 157 s each on 4 vCPUs (AMD EPYC)."]}